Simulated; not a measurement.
{"formula": "CdPd3O4", "space_group": "Pm-3n", "property": "Seebeck coefficient against doping and temperature", "of": {"carriers": "electrons"}, "method": {"name": "Boltzmann equation at a constant relaxation time, on r²SCAN's bands with spin–orbit coupling", "program": "The DFT code and BoltzTraP2 26.3.1", "known_error": "In our tests on six undoped semimetals at 300 K, it had the wrong sign in four, and missed the measured coefficients by 9 to 177 μV/K. In later tests with the DFT code on ScAs and WSi₂, whose bands overlap by over 1 eV, it had the right signs, and missed their small coefficients by up to 7 μV/K. In our tests on 18 doped crystals with gaps under 1 eV in r²SCAN, it missed 76 measured coefficients by 24 μV/K in the median, and nine in ten by under 100."}, "notes": ["BoltzTraP2 interpolated the bands from 161 k-points that symmetry leaves distinct, and misses further points near the edges by about 3 meV.", "Each mass is that of one parabolic band with as many electrons and the same conductivity or Seebeck coefficient. Those are of the electrons alone, and count the undoped crystal's own among them.", "While one sign of carrier conducts, the coefficient depends on how the relaxation time changes with energy, and not on its length. The second set of values has scattering in proportion to the density of states, which in doped crystals missed measurements by more, nearly always falling short, and sometimes had the wrong sign. Among undoped semimetals it had the measured sign in CoSi, NbP, NbAs, TaAs and ScAs, but on r²SCAN's bands not in Fe₂VAl.", "Doping only moves the Fermi level in the static crystal's bands, which is crude at 10²¹ per cm³. Phonon drag and polarons are left out, and whether the crystal can be so doped or so heated isn't calculated."], "caution": "Some of these results are doubtful; see the notes after them.", "structure": {"cell": {"a": 5.758}, "sites": [["Cd", "2a", 0, 0, 0], ["Pd", "6c", 0.25, 0, 0.5], ["O", "8e", 0.25, 0.25, 0.25]], "relaxed_in": "r²SCAN", "starting_structure": "a measured one from the Crystallography Open Database"}, "values": {"net_doping_per_cm3": [1e+18, 1e+19, 1e+20, 1e+21], "seebeck_coefficient_microvolt_per_K": {"300 K": [-11, -13, -33, -56], "600 K": [17, 16, 5, -56], "900 K": [24, 24, 17, -40]}, "seebeck_coefficient_with_scattering_by_density_of_states_microvolt_per_K": {"300 K": [4, 2, -16, -97], "600 K": [-43, -44, -53, -96], "900 K": [-60, -61, -65, -81]}, "conductivity_over_relaxation_time_1e18_per_ohm_m_s": {"300 K": [14, 14, 15, 29], "600 K": [25, 25, 25, 33], "900 K": [35, 35, 35, 39]}, "undoped_seebeck_coefficient_microvolt_per_K": {"300 K": -11, "600 K": 18, "900 K": 25}, "undoped_seebeck_coefficient_with_scattering_by_density_of_states_microvolt_per_K": {"300 K": 4, "600 K": -43, "900 K": -60}, "undoped_conductivity_over_relaxation_time_1e18_per_ohm_m_s": {"300 K": 14, "600 K": 25, "900 K": 35}, "undoped_carriers_of_each_sign_per_cm3": {"300 K": 2e+20, "600 K": 4.1e+20, "900 K": 6.4e+20}, "fermi_level_above_the_conduction_band_bottom_eV": {"300 K": [0.02, 0.02, 0.03, 0.1], "600 K": [0.02, 0.02, 0.03, 0.11], "900 K": [0.03, 0.03, 0.04, 0.12]}, "conductivity_mass_in_electron_masses": {"300 K": [0.78, 0.78, 0.8, 1.0], "600 K": [0.95, 0.96, 0.96, 1.0], "900 K": [1.0, 1.0, 1.0, 1.1]}, "seebeck_mass_in_electron_masses": {"300 K": [2.9, 2.9, 2.9, 2.2], "600 K": [2.2, 2.2, 2.2, 1.9], "900 K": [1.8, 1.8, 1.8, 1.6]}, "highest_power_factor_over_relaxation_time_1e10_W_per_m_K2_s": {"300 K": 10, "600 K": 10, "900 K": 6.2}, "doping_at_that_power_factor_per_cm3": {"300 K": 7e+20, "600 K": 1e+21, "900 K": 1e+21}, "seebeck_coefficient_at_that_power_factor_microvolt_per_K": {"300 K": -66, "600 K": -56, "900 K": -40}, "overlap_of_these_bands_eV": 0.07}, "ground_state": {"method": "r²SCAN", "program": "dft", "energy_above_hull_meV_per_atom": 0, "magnetic_order": "none"}, "notes_on_the_results": {"notes": ["The undoped crystal's own electrons and holes change the coefficient by 10 μV/K or more up to 10²¹ per cm³ at 300 K, up to 10²¹ at 600 K and up to 10²¹ at 900 K, and the second set's often at heavier doping and lower temperature too. Those values, of which some even have their sign reversed, hang on the overlap, and on giving electrons and holes the same relaxation time. r²SCAN can close a real gap.", "The bands have an overlap of 0.07 eV, against an overlap of 0.11 eV without spin–orbit coupling. A narrow gap or an overlap can change much with the method, and these results with it.", "Within 0.3 eV of their bottom, the conduction bands have minima at a point near k = (0.15, 0.15, 0.15) (8 valleys). Here k is in the reciprocal axes of the conventional cell. Valleys with a barrier of under 15 meV between them count as one.", "If the real crystal has a gap, even HSE06 may leave it too narrow or closed, since the structure was relaxed without one, which can move the bonds that set it.", "The undoped values hang on the overlap, and the coefficient above all on the assumption that electrons and holes have the same relaxation time. At 300, 600 and 900 K the two sets disagree even in its sign, so the bands alone don't settle it.", "The highest power factor is sought among the dopings of 10¹⁷ to 10²¹ per cm³ that give the coefficient the carriers' own sign, and leave the Fermi level within 0.5 eV of the overlap. At 600 and 900 K it is still rising at one of those limits. At 300, 600 and 900 K its coefficient is under 100 μV/K in size, so the carriers' own conduction of heat would leave a poor thermoelectric.", "The remaining notes are on the crystal's structure and ground state.", "The ground state's bands, in r²SCAN, touch or overlap only slightly, and that functional can close a real gap."]}, "run_times": {"this_property": ["r²SCAN+SOC single point with band energies, 3 runs (16 atoms, 7×7×7 k-mesh): from 28 s (bands at 19 k-points) to 47 s (bands at 105 k-points) on 16 vCPUs (Intel Xeon), summing to 1.8 min.", "BoltzTraP2, band interpolation and Boltzmann transport (16 atoms, 12 bands, 161 irreducible k-points): 4 s on 4 vCPUs (Intel Xeon).", "BoltzTraP2, band interpolation and search for valleys (16 atoms, 12 bands, 161 irreducible k-points): 2 s on 4 vCPUs (Intel Xeon).", "Together these used 29 vCPU-minutes."]}}